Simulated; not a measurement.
{"formula": "LaY2In3Te6", "space_group": "C2/m", "property": "refractive index and optical absorption", "method": {"name": "r²SCAN+rVV10 by independent particles, moved to HSE06's gap, without excitons, local fields, phonons or spin–orbit coupling", "program": "dft", "known_error": "In our tests on 54 crystals with direct gaps over 1.2 eV, it missed the refractive index measured below the gap by 3% on average, while Abbe numbers were about a quarter too high, and absorption near the edge was often only half the measured."}, "notes": ["If p, d or f levels of Te form a band edge, spin–orbit coupling mixes them, which can brighten a weak or forbidden transition, though not one that parity forbids. r²SCAN+rVV10 misplaces the f levels of La, so the transitions from or to them are unreliable.", "Coordinates of k are in the reciprocal axes of the conventional cell."], "caution": "Some of these results are doubtful; see the notes after them.", "structure": {"cell": {"a": 7.71, "b": 13.337, "c": 8.412, "beta": 107.75}, "sites": [["La", "2a", 0, 0, 0], ["Y", "4g", 0, 0.333, 0], ["In", "2d", 0, 0.5, 0.5], ["In", "4h", 0, 0.1638, 0.5], ["Te", "4i", 0.2712, 0, 0.7781], ["Te", "8j", 0.2479, 0.1725, 0.226]], "relaxed_in": "r²SCAN+rVV10", "starting_structure": "a calculated one from the Alexandria database"}, "values": {"refractive_index_at_long_wavelengths": 3.16, "electronic_permittivity": 9.98, "refractive_index_at_589_nm": 3.85, "refractive_index_at_589_nm_by_polarisation": {"at 4° from a": 3.7, "along b": 3.7, "nearly perpendicular to the ab plane": 4.13}, "birefringence_at_long_wavelengths": 0.171, "birefringence_at_589_nm": 0.436, "abbe_number": null, "onset_of_direct_absorption_at_1_per_μm_eV": 1.84, "onset_above_band_gap_eV": 1.49, "onset_of_direct_absorption_at_10_per_μm_eV": 2.46, "direct_absorption_at_589_nm_per_μm": 6.0, "efficiency_of_an_ideal_solar_cell_0.5_μm_thick_by_direct_absorption_percent": 1.6}, "ground_state": {"method": "r²SCAN+rVV10", "program": "dft", "energy_above_hull_meV_per_atom": 53, "magnetic_order": "none"}, "notes_on_the_results": {"notes": ["Every transition is moved up by 0.33 eV, which makes the least direct gap 1.16 eV, as in HSE06. The band gap in HSE06 is 0.35 eV, and without phonons nothing is absorbed between the two.", "The transition across r²SCAN+rVV10's least direct gap, at the zone-boundary point k = (0, 0, 0.5), is forbidden or nearly so: its Kane energy 2|p|²/m is under 0.01 eV. The first transition at that point whose mean Kane energy is 1 eV or more lies 1.30 eV higher.", "Direct absorption that is under 1 per μm, but can still matter in a thick piece, begins at the least direct gap of 1.16 eV.", "The polarisations' onsets lie close together: their spread, from where one reaches 1 per μm to where all do, is 0.06 eV.", "Up to 8 eV, the mean ε₂, smoothed by 0.1 eV, has a peak of 19 at 3.3 eV.", "Light of 589 nm lies above the direct gap, so the index there is the real part of a complex one, which we haven't tested and which can change fast with the wavelength. The mean index rises by 0.4091 from 656 to 486 nm, for an Abbe number of 7.0, which doesn't count, since the crystal absorbs at or near those wavelengths.", "Sunlight (AM1.5G) offers 67.7 mA/cm² above the band gap of 0.35 eV, of which a film 500 nm thick on a mirror, with no reflection at its front, absorbs 19.8 by direct transitions. With only the radiative loss of a perfect absorber with that gap, a film's efficiency would be 1.6%. With so indirect a gap a real film also absorbs with a phonon's help, as silicon does, and could be far more efficient.", "Spin–orbit coupling, which is left out, narrows the least direct gap by 0.08 eV, and may move the onsets by as much.", "The onsets share the error of HSE06's gap. In our tests on 27 semiconductors to which it gave under 1 eV, HSE06 missed the measured gap by 0.2 eV on average.", "The remaining notes are on the crystal's structure and ground state.", "In r²SCAN+rVV10, a gap as narrow as this crystal's is often half the real one, or less."]}, "run_times": {"this_property": ["HSE06 single point with band energies (12 atoms, 36 k-points, bands at 6 k-points): 29 s on 32 vCPUs (AMD EPYC).", "r²SCAN+rVV10 single point with independent-particle optics (12 atoms, 100 k-points, 177 bands, k·p interpolation between the k-points): 64 s on 16 vCPUs (AMD EPYC).", "r²SCAN+rVV10 single point with independent-particle optics (12 atoms, 100 k-points, 1 k-point for the optics, 43 empty bands): 45 s on 16 vCPUs (Intel Xeon).", "Together these used 45 vCPU-minutes."]}}